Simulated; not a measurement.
{"formula": "Na2MnV2S6", "space_group": "C2/m", "property": "plasma frequency and Fermi velocity", "method": {"name": "r²SCAN", "program": "The DFT code and BoltzTraP2 26.3.1", "known_error": "In our tests on 28 metals, its plasma frequencies missed the measured ones by 13% in the median and were mostly too high, most of all in the magnets Fe and FeSn, at 1.7 and 2.6 times the measured."}, "notes": ["BoltzTraP2 interpolated the bands from 784 irreducible k-points. The sums over the Fermi surface are at 300 K, without spin–orbit coupling. The plasma frequency is Drude's, unscreened. All electrons are taken to have one mean free path λ, which isn't calculated. Correlations that make electrons heavier are left out.", "These are the figures of the magnetic order that is given, and can change much with that order.", "The remaining notes are on the crystal's structure and ground state.", "Without a U, r²SCAN can turn an insulating sulfide or selenide with moments into a metal, as r²SCAN did GaV₄S₈ in our tests, though most such metals had no gap in HSE06 either.", "r²SCAN can give a metal moments that are too large, or that the real one lacks, and can choose the wrong order."], "caution": "Some of these results are doubtful; see the notes after them.", "structure": {"cell": {"a": 6.141, "b": 10.371, "c": 6.902, "beta": 105.92}, "sites": [["Na", "4g", 0, 0.1754, 0], ["Mn", "2c", 0, 0, 0.5], ["V", "4h", 0, 0.3468, 0.5], ["S", "4i", 0.2649, 0, 0.2909], ["S", "8j", 0.2208, 0.166, 0.6943]], "relaxed_in": "r²SCAN", "starting_structure": "a calculated one from the Alexandria database"}, "values": {"plasma_frequency_eV": 0.52, "rms_fermi_velocity_1e5_m_per_s": 0.99, "resistivity_times_mean_free_path_1e-16_ohm_m2": 203, "lowest_plasma_frequency_eV": 0.25, "highest_plasma_frequency_eV": 0.73, "resistivity_times_mean_free_path_along_best_axis_1e-16_ohm_m2": 115, "resistivity_times_mean_free_path_along_worst_axis_1e-16_ohm_m2": 612, "spin_polarisation_of_current_percent": 100}, "ground_state": {"method": "r²SCAN", "program": "dft", "energy_above_hull_meV_per_atom": 4, "magnetic_order": "ferromagnetic", "kind_of_order_is_decided_in_this_method": false}, "notes_on_the_results": {"notes": ["The plasma frequency is 0.73 eV along a, 0.46 along b and 0.25 normal to the ab plane, with a root mean square of 0.52.", "The resistivity times λ is 115 × 10⁻¹⁶ Ω m² at 4° from a, 226 along b and 612 at 4° from the normal to the ab plane, with a harmonic mean of 203.", "The mean plasma frequency is 0.52 eV for the majority spin and 0.00 eV for the minority spin, which add in squares. In these sums the two spins have 0.20 and 0.00 states per eV and atom. With one relaxation time, the current's spin polarisation is 100%, in favour of the majority spin.", "In this method it has few carriers, whose number rests on a slight overlap of the bands, so these figures are only rough.", "The remaining notes are on the crystal's structure and ground state.", "The magnetic order is undecided, since the lowest states are too close to rank with confidence."]}, "run_times": {"this_property": ["r²SCAN single point with band energies, 5 runs (11 atoms, 8×8×8 k-mesh, spin-polarised): from 38 s (bands at 107 k-points) to 67 s (bands at 784 k-points) on 16 vCPUs (Intel Xeon), summing to 4.1 min.", "BoltzTraP2, band interpolation and Boltzmann transport, 3 runs (11 atoms, 5 bands): from 3 s (300 irreducible k-points) to 4 s (784 irreducible k-points) on 4 vCPUs (Intel Xeon), summing to 11 s.", "Together these used 66 vCPU-minutes."]}}